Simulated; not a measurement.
{"formula": "CuBeGaSe3", "space_group": "Cm", "property": "surface energy and band edges", "of": {"face": "(1 0 0)", "terminations": ["half a plane of BeSe, with CuSe at 1.82 Å beneath it as cut", "half a plane of BeSe, with Se at 1.86 Å beneath it as cut"]}, "method": {"name": "r²SCAN on a slab", "program": "dft"}, "notes": ["The cut leaves half of one plane on each side, and a face that ends in a whole plane can have very different values.", "The cut breaks 4.7 Be–Se (2.20 to 2.27 Å), 2.4 Cu–Se (2.41 Å) and 2.4 Ga–Se (2.42 Å) bonds per nm², for the two new faces together.", "The slab's two sides differ, so its energy and stress are their means, and any pair of numbers is in the order of the terminations.", "The slab is bare and stoichiometric. A learned potential (PET-OMat) chose its cut.", "The remaining notes are on the crystal's structure and ground state.", "r²SCAN puts Cu's and Ag's filled d levels too high, so such a compound's gap is typically 0.6 to 1.1 eV too narrow, and can close."], "caution": "Some of these results are doubtful; see the notes after them.", "values": {"mean_surface_energy_J_per_m2": null, "ionisation_energy_eV": null, "electron_affinity_eV": null}, "structure": {"cell": {"a": 12.736, "b": 3.841, "c": 5.482, "beta": 115.42}, "sites": [["Cu", "2a", 0, 0, 0], ["Be", "2a", 0.3395, 0, 0.3417], ["Ga", "2a", 0.6694, 0, 0.6829], ["Se", "2a", 0.1771, 0, 0.4139], ["Se", "2a", 0.4933, 0, 0.7338], ["Se", "2a", 0.8373, 0, 0.1153]], "relaxed_in": "r²SCAN", "starting_structure": "a calculated one, made by putting other elements into a structure from the Materials Project or the Crystallography Open Database and relaxing it with the learned potential PET-OMat", "slab": {"atoms": 48, "thickness_A": 23.0, "surface_cell": {"a": 3.84, "b": 10.96, "gamma": 90.0}}}, "ground_state": {"method": "r²SCAN", "program": "dft", "energy_above_hull_meV_per_atom": 27, "magnetic_order": "none"}, "notes_on_the_results": {"notes": ["As cut, the slab has an electric field inside, from a polar cut or from charge that passes between its sides, and it wasn't relaxed. Another termination of this face needn't have one. Such a field tilts a slab's levels, and makes its energy depend on its thickness. So its figures are unreliable, and none is given as a value."], "on_the_method": {"known_error": "None applies, since it gives no value."}}, "run_times": {"this_property": ["The learned potential PET-OMat, first guess at the structure, which DFT may not use (6 atoms): 12 s on 4 vCPUs (AMD EPYC).", "The learned potential PET-OMat, screening and relaxations of candidate slabs, 5 runs (at most 128 atoms): from 26 s (1 face) to 3.9 min (15 faces) on 16 vCPUs, summing to 6.4 min.", "r²SCAN relaxation in a fixed cell, 4 runs (6 k-points, cell with vacuum): from 27 s (36 atoms, 5 steps) to 69 s (54 atoms, 6 steps) on 16 vCPUs (AMD EPYC), summing to 3.1 min.", "r²SCAN single point, 11 runs: from 11 s (6 atoms, 104 k-points) to 65 s (36 atoms, 8 k-points, cell with vacuum) on 4 vCPUs (AMD EPYC), summing to 5.5 min.", "r²SCAN single point, 18 runs: from 29 s (30 atoms, 36 k-points, cell with vacuum) to 5.1 min (60 atoms, 72 k-points, cell with vacuum) on 16 vCPUs (AMD EPYC), summing to 29 min.", "r²SCAN single point with band energies, 2 runs (54 atoms, cell with vacuum): 97 s (12 k-points, bands at 17 k-points) and 2.8 min (8 k-points, bands at 22 k-points) on 16 vCPUs (AMD EPYC).", "r²SCAN single point with band energies, 2 runs (6 atoms, bands at 1 k-point): 12 s (72 k-points) and 13 s (135 k-points) on 4 vCPUs (AMD EPYC).", "HSE06 single point with band energies (6 atoms, 135 k-points, bands at 4 k-points): 23 s on 16 vCPUs (AMD EPYC).", "HSE06 single point, 2 runs (36 atoms, cell with vacuum): 14 min (6 k-points) and 26 min (4 k-points) on 16 vCPUs (AMD EPYC).", "Together these used 23 vCPU-hours.", "These runs were for 7 cuts of its faces together."]}}